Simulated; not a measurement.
{"formula": "Cs2Ga2TeS3", "space_group": "Cm", "property": "band gap", "method": {"name": "HSE06, without phonons or spin–orbit coupling, but for the values that name the coupling", "program": "dft", "known_error": "In our tests on 150 semiconductors to which it gave 1 to 4 eV, HSE06 missed the measured gap by 0.3 eV on average, and was up to about 1 eV too narrow in ionic ones."}, "notes": ["HSE06's band edges were sought on its k-mesh, at points where the ground state's bands lie at or near their edges, and where its own levels pointed to a narrower gap. So a place that symmetry doesn't fix is usually taken from those bands, and is only rough.", "The change that spin–orbit coupling makes to the gap is from HSE06 made self-consistent with it.", "In our tests on 16 gaps under 4 eV, HSE06 with the coupling was 0.2 eV narrower than measured on average, and it can be 1 eV narrower in an ionic crystal.", "Coordinates of k are in the reciprocal axes of the conventional cell."], "values": {"band_gap_eV": 3.38, "gap_type": "indirect", "valence_top_at": "Γ", "conduction_bottom_at": "near k = (0.5, 0.98, −0.34)", "least_direct_gap_eV": 3.63, "least_direct_gap_at": "near k = (0.34, 0.99, −0.29)", "band_gap_with_spin_orbit_eV": 3.21, "least_direct_gap_with_spin_orbit_eV": 3.53}, "structure": {"cell": {"a": 8.707, "b": 11.965, "c": 6.106, "beta": 124.24}, "sites": [["Cs", "4b", 0, 0.1956, 0], ["Ga", "2a", 0.4966, 0, 0.7075], ["Ga", "2a", 0.5035, 0, 0.2259], ["Te", "2a", 0.208, 0, 0.7352], ["S", "2a", 0.7298, 0, 0.1444], ["S", "4b", 0.0115, 0.3543, 0.4779]], "relaxed_in": "r²SCAN+rVV10", "starting_structure": "a calculated one from the Open Quantum Materials Database"}, "ground_state": {"method": "r²SCAN+rVV10", "program": "dft", "energy_above_hull_meV_per_atom": 37, "band_gap_eV": 2.78, "band_gap_with_spin_orbit_eV": 2.64, "magnetic_order": "none"}, "notes_on_the_results": {"notes": ["The remaining notes are on the crystal's structure and ground state.", "The crystal's relaxation began in space group P1 with 8 atoms in the primitive cell, and ended within 0.03 Å of the higher symmetry of space group Cm."]}, "run_times": {"this_property": ["HSE06 single point with band energies, 2 runs (8 atoms): 11 s (3×3×3 k-mesh, bands at 3 k-points) and 25 s (36 k-points, bands at 10 k-points) on 16 vCPUs.", "HSE06+SOC single point with band energies (8 atoms, 3×3×3 k-mesh, bands at 3 k-points): 81 s on 16 vCPUs (AMD EPYC).", "Together these used 31 vCPU-minutes."]}}